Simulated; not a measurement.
{"step": "CH3CH2CH3* → CH3CH2CH2* + H*", "face": "NiAl(100)", "about": "Part of a network of reactions for the thermal atomic layer deposition of NiAl on itself. The slab was cut from the crystal at rev-vdW-DF2's lattice (a = 2.881 Å), and is 8.6 Å thick, with its lowest 57% of atoms held and Al outermost. In rev-vdW-DF2 its surface energy is 26% above that of the lowest face that was tried, (110), at chemical potentials midway between those of the film's equilibria with its two neighbouring solids. In rev-vdW-DF2's tests of this slab with Cl, CO and an adatom, a finer k-mesh than the energies' moved an energy of adsorption by up to 0.02 eV (1.4%), a wider cell (where the site was the same) by 0.007 eV (0.4%), and more held layers by 0.03 eV (1.9%), where the percentages are of those energies' mean size.", "method": "Plane-wave PAW DFT in our DFT code. rev-vdW-DF2 made the structures and vibrations, from starts that learned potentials proposed, and r²SCAN+rVV10, optB88-vdW and RPBE are single points on those structures. optB88-vdW is close kin to rev-vdW-DF2, so their agreement shows little, and RPBE has no dispersion, so it binds large fragments too weakly. A star marks what is adsorbed. Each fragment is alone in its cell on a clean face, where a film that grows is crowded and rough. Energies are electronic, with no zero-point energy unless they say so. The slab is Al48Ni36, with its lowest 48 atoms held, in a cell of 1.00 nm² by 27.5 Å, with a dipole correction. Its k-mesh is 2×2 shifted for structures and 3×3 shifted for energies, which are extrapolated from a Gaussian smearing of 0.2 eV. Each energy had a search for lower electronic states. rev-vdW-DF2's also tested for a magnet, and the other methods have spin only where it found one. Wavenumbers are with the slab held still, so by the reduced mass the stretch of a bond to one of its atoms is too low, by up to about half where that atom is much the lighter. Reactants and products are each at their lowest found, and apart, from runs that aren't among those timed here. Free molecules and solids were relaxed in rev-vdW-DF2 too, in cells and meshes of their own, and each method has one cutoff for them and the slab. Atoms count as bonded within 1.22 times the sum of their covalent radii plus 0.1 Å, and hollows of different stacking aren't told apart.", "search": "The learned potential PET-MAD began 18 scans and 40 guesses with the bonds half made, and refined the lowest, which it also tried at 24 other places. Another learned potential climbed from 32 copies of the lowest tops. DFT tried 3 of the lowest paths, and a lower one may exist. Moves between sites and conformers are taken to be faster than the step. One calculator jumped between all these structures, which is the likely cause of any warning on its trajectory's energy.", "known_errors": ["Against 15 barriers of small molecules on Ru, Rh, Ir and NiAl, derived from measurements (three are those of functionals that match molecular beams, one of them RPBE), the mean absolute error was 0.41 eV (46% of the mean size) in rev-vdW-DF2, 0.50 (55%) in r²SCAN+rVV10, 0.35 (39%) in optB88-vdW and 0.16 (18%) in RPBE. On average rev-vdW-DF2 put the 7 from the gas 0.56 eV (77%) too low, the 5 splittings on the surface 0.29 eV (31%) too low and the 3 recombinations 0.28 eV (22%) too high. In rev-vdW-DF2, 29 differences between them of over 0.2 eV (0.87 on average) were 58% off, and 86% had the right sign. So rev-vdW-DF2 missed our pass mark (0.2 eV and 25%, with differences under 50% off and 85% right in sign). RPBE met it. Trends between faces are barely tested. No measured case had a halogen, a precursor or a large ligand, or was on Mo or a silicide.", "A random 162 steps were searched again on PET-MAD alone, about three times as hard and from another seed. In rev-vdW-DF2 its top was over 0.1 eV lower (about 14% of a typical barrier) in 24, and that much higher in 11. Only 10 of the lower ones were converged saddles that lead to the products, and those were at most 0.5 eV lower.", "As a test of the program alone, VASP made r²SCAN+rVV10 single points on the same structures for 1099 steps of smaller fragments without spin. Its barriers differed from our DFT code's by a mean 0.004 eV (0.6% of their mean size), and by at most 0.03."], "outcome": "The top is a saddle that was converged on DFT's forces, with a negative curvature along its mode. DFT relaxations from its two sides gave the structures before and after it. Those could stop at 0.05 eV/Å, so either may be a shelf and no true minimum.", "top_above_the_reactants_eV": {"rev-vdW-DF2": 0.93, "r²SCAN+rVV10": 0.96, "optB88-vdW": 0.98, "RPBE": 1.14, "range": "0.21 eV, 21% of their mean size (0.05 eV without RPBE)"}, "top_above_the_free_molecule_eV": {"rev-vdW-DF2": 0.65, "r²SCAN+rVV10": 0.68, "optB88-vdW": 0.65, "RPBE": 1.27, "range": "0.62 eV, 76% of their mean size (0.03 eV without RPBE)", "signs": "agree"}, "reaction_energy_eV": {"rev-vdW-DF2": -0.6, "r²SCAN+rVV10": -0.68, "optB88-vdW": -0.66, "RPBE": -0.38, "range": "0.30 eV, 52% of their mean size (0.08 eV without RPBE)", "signs": "agree"}, "rates": {"about": "By transition-state theory, at kT/h over the highest in free energy of the top and the two sides, with no tunnelling, diffusion or count of equivalent paths. Where two fragments meet, a constant is per site, and is to be multiplied by both coverages. The adsorbate's atoms vibrate harmonically on a rigid slab, with imaginary modes and those under 50 cm⁻¹ raised to that, which understates the entropy of what is loosely bound.", "°C": [200, 300, 400], "forward": {"rev-vdW-DF2_zero_point_change_to_the_top_eV": -0.17, "rev-vdW-DF2_prefactor_over_the_top_at_300_°C_per_s": "3.3e+11", "log10_rate_constant_per_s": {"rev-vdW-DF2": [3.4, 4.8, 5.9], "r²SCAN+rVV10": [3.1, 4.6, 5.6], "optB88-vdW": [2.8, 4.4, 5.4], "RPBE": [1.2, 3.0, 4.3], "range": [2.2, 1.8, 1.6], "range_without_RPBE": [0.6, 0.4, 0.5]}}, "backward": {"rev-vdW-DF2_zero_point_change_to_the_top_eV": -0.03, "rev-vdW-DF2_prefactor_over_the_top_at_300_°C_per_s": "8.0e+12", "log10_rate_constant_per_s": {"rev-vdW-DF2": [-3.1, -0.3, 1.7], "r²SCAN+rVV10": [-4.2, -1.2, 0.9], "optB88-vdW": [-4.3, -1.3, 0.9], "RPBE": [-2.9, -0.2, 1.8], "range": [1.4, 1.1, 0.9], "range_without_RPBE": [1.2, 1.0, 0.8]}}, "from_the_gas": {"about": "Of an ideal gas that is trapped at every collision, and then either leaves or takes this step, on 15 sites a nm².", "collisions_per_site_and_s_at_10_Pa": [12000.0, 11000.0, 10000.0], "log10_chance_per_collision": {"rev-vdW-DF2": [-8.9, -7.8, -7.0], "r²SCAN+rVV10": [-9.2, -8.1, -7.2], "optB88-vdW": [-8.8, -7.8, -7.0], "RPBE": [-15.5, -13.2, -11.6], "range": [6.7, 5.4, 4.6], "range_without_RPBE": [0.4, 0.3, 0.2]}}}, "in_rev-vdW-DF2": {"apart": {"CH3CH2CH3*": "no bond to the slab", "CH3CH2CH2*": "C to 1 Al", "H*": "H to 1 Al"}, "along_the_path": {"before": {"eV_against_the_top_on_the_structures_mesh": -0.98, "parting_C1–H3_Å": 1.1, "bonded": "no bond to the slab"}, "top": {"eV_against_the_top_on_the_structures_mesh": 0.0, "parting_C1–H3_Å": 1.48, "bonded": "C to 1 Al; H to 2 Al"}, "after": {"eV_against_the_top_on_the_structures_mesh": -1.48, "parting_C1–H3_Å": 3.13, "bonded": "C to 1 Al; H to 1 Al"}}, "at_the_top": {"bonds_to_the_slab_Å": {"C1–Al(s)": [2.19], "H3–Al(s)": [1.87, 1.99]}, "own_bonds_Å": {"C1–C5": 1.52, "C5–C8": 1.53}, "bader_charge_e": -0.75, "bader_charges_e": {"C1": -0.46, "C5": 0.06, "C8": 0.03}, "work_function_eV": {"clean": 4.22, "with_it": 3.95}, "largest_move_of_a_slab_atom_Å": 0.12, "wavenumbers_cm-1": "1282i 47 58 78 151 197 211 255 456 608 740 804 883 955 1024 1052 1101 1174 1236 1267 1310 1359 1386 1415 1445 1450 2727 2867 2912 2939 2956 3005 3010", "structure_Å": "C1 0.00 0.00 2.26; H2 0.74 0.83 2.13; H3 -0.66 -1.02 1.41; H4 0.56 -0.80 2.76; C5 -1.19 0.49 3.08; H6 -2.02 -0.23 3.00; H7 -1.56 1.44 2.64; C8 -0.84 0.72 4.55; H9 -0.03 1.46 4.65; H10 -0.51 -0.21 5.02; H11 -1.71 1.09 5.11; Al(s) 0.04 0.07 0.07; Al(s) -1.51 -2.25 0.10"}}, "notes": ["In RPBE the reactant lies above the free molecule at this structure, so that method's rates here mean little.", "No barrier was sought between the gas and its adsorbed state."], "run_times": ["a search for a fragment's poses with the learned potential PET-MAD (95 atoms): 517 s on 16 vCPUs (AMD EPYC).", "a search for a step's saddles with the learned potential PET-MAD (95 atoms): 1,536 s on 16 vCPUs (AMD EPYC).", "rev-vdW-DF2 search for a saddle and its ends in our DFT code, with the learned potential PET-MAD choosing the steps (95 atoms): 1,001 s on 16 vCPUs (Intel Xeon).", "rev-vdW-DF2 relaxation of a slab in our DFT code (84 atoms): 53 s on 16 vCPUs (Intel Xeon).", "rev-vdW-DF2 single point on a slab in our DFT code, with a search for lower electronic states, 3 runs (84 to 95 atoms): 37 to 837 s each on 16 vCPUs (AMD EPYC, Intel Xeon).", "r²SCAN+rVV10 single point on a slab in our DFT code, with a search for lower electronic states, 2 runs (84 to 95 atoms): 130 to 291 s each on 16 vCPUs (AMD EPYC, Intel Xeon).", "optB88-vdW single point on a slab in our DFT code, with a search for lower electronic states, 2 runs (84 to 95 atoms): 53 to 73 s each on 16 vCPUs (AMD EPYC, Intel Xeon).", "RPBE single point on a slab in our DFT code, with a search for lower electronic states, 2 runs (84 to 95 atoms): 44 to 53 s each on 16 vCPUs (AMD EPYC, Intel Xeon).", "searches for saddles and their ends with a learned potential, and not DFT (95 atoms): 24 s on one shared H100.", "rev-vdW-DF2 force constants of an adsorbate by finite differences in our DFT code, 2 runs (95 atoms): 871 to 943 s each on 16 vCPUs (Intel Xeon)."]}